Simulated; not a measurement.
{"formula": "C12H6N2O4Pb", "space_group": "Pmn2_1", "property": "effective masses", "method": {"name": "r²SCAN+rVV10 without spin–orbit coupling or phonons, as the bare bands' conductivity masses, averaged over each edge's carriers at 300 K", "program": "The DFT code and BoltzTraP2 26.3.1", "known_error": "In our tests against HSE06 with spin–orbit coupling, r²SCAN's mean masses were 8% off for the electrons of 12 semiconductors and 13% off for the holes of nine, which were mostly too light."}, "notes": ["A carrier's mass is the harmonic mean over directions.", "The distance to the next band is the least at one k-point, among the states within 0.1 eV of the edge.", "Spin–orbit coupling on its heavy atoms can change the masses markedly.", "The remaining notes are on the crystal's structure and ground state.", "The gap in r²SCAN+rVV10 is typically 20 to 30% too narrow, by our tests."], "caution": "The crystal's structure or ground state is in some doubt; see the notes after the results.", "structure": {"cell": {"a": 14.695, "b": 3.862, "c": 9.051}, "sites": [["Pb", "2a", 0, 0.3403, -0.0239], ["C", "4b", 0.0501, 0.1659, 0.3469], ["C", "4b", 0.0999, 1.03, 0.4644], ["C", "4b", 0.164, 0.6849, 0.8513], ["C", "4b", 0.181, 0.3622, 0.2344], ["C", "4b", 0.1933, 0.0681, 0.4646], ["C", "4b", 0.2358, 0.2419, 0.3492], ["O", "4b", 0.1196, 0.805, 0.9626], ["O", "4b", 0.1298, 0.501, 0.7532], ["N", "4b", 0.0912, 0.3227, 0.2318], ["H", "4b", 0.0676, 0.9009, 0.5565], ["H", "4b", 0.2108, 0.5017, 0.1426], ["H", "4b", 0.2332, -0.0284, 0.5559]], "relaxed_in": "r²SCAN+rVV10", "starting_structure": "a measured one from the Crystallography Open Database"}, "values": {"electron_mass_mₑ": 2.0, "electron_masses_by_direction_mₑ": {"along a": 1.2, "along b": 2.4, "along c": 3.5}, "electron_density_of_states_mass_mₑ": 2.0, "effective_density_of_conduction_states_at_300_K_per_cm3": 6.8e+19, "conduction_bottom_at": "Γ", "distance_to_the_next_conduction_band_eV": 0.07, "hole_mass_mₑ": 2.2, "hole_masses_by_direction_mₑ": {"along a": 1.5, "along c": 2.7, "along b": 3.0}, "hole_density_of_states_mass_mₑ": 2.2, "effective_density_of_valence_states_at_300_K_per_cm3": 8.3e+19, "valence_top_at": "Γ", "distance_to_the_next_valence_band_eV": 0.1}, "ground_state": {"method": "r²SCAN+rVV10", "program": "dft", "energy_above_hull_meV_per_atom": 209, "magnetic_order": "none"}, "notes_on_the_results": {"notes": ["The remaining notes are on the crystal's structure and ground state.", "The crystal's relaxation moved far from the starting structure.", "Its volume ends 12% smaller and its cell's c ends 11% shorter than in the measured structure from which it began, which is beyond the usual error."]}, "run_times": {"this_property": ["r²SCAN+rVV10 single point with band energies, 6 runs (50 atoms, 20 k-points): from 20 s (bands at 28 k-points) to 1.7 min (bands at 320 k-points) on 16 vCPUs (AMD EPYC), summing to 6.5 min.", "BoltzTraP2, band interpolation and Boltzmann transport (50 atoms, 4 bands, 510 irreducible k-points): 7 s on 4 vCPUs (AMD EPYC).", "Together these used 1.7 vCPU-hours."]}}